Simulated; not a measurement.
{"step": "Ru(dmbd)* → Ru(CH3C(CH2)C(CH2)CH2)* + H*", "abbreviations": {"dmbd": "2,3-dimethylbutadiene, C6H10"}, "face": "Ru(10-15)", "about": "Part of a network of reactions for the thermal atomic layer deposition of Ru on itself. The slab was cut from the crystal at rev-vdW-DF2's lattice (a = 2.711, c = 4.276 Å), and is 7.2 Å thick, with its lowest 50% of atoms held. It has narrow (0001) terraces, between steps of both close-packed sorts. In rev-vdW-DF2's tests of this slab with Cl, CO and an adatom, a finer k-mesh than the energies' moved an energy of adsorption by up to 0.01 eV (0.6%), a wider cell (where the site was the same) by 0.01 eV (0.6%), and more held layers by 0.13 eV (7.0%), where the percentages are of those energies' mean size.", "method": "Plane-wave PAW DFT in our DFT code. rev-vdW-DF2 made the structures and vibrations, from starts that learned potentials proposed, and r²SCAN+rVV10, optB88-vdW and RPBE are single points on those structures. optB88-vdW is close kin to rev-vdW-DF2, so their agreement shows little, and RPBE has no dispersion, so it binds large fragments too weakly. A star marks what is adsorbed. Each fragment is alone in its cell on a clean face, where a film that grows is crowded and rough. Energies are electronic, with no zero-point energy unless they say so. The slab is Ru80, with its lowest 40 atoms held, in a cell of 1.35 nm² by 25 Å, with a dipole correction. Its k-mesh is 2×2 shifted for structures and 3×3 for energies, which are extrapolated from a Gaussian smearing of 0.2 eV. Each energy had a search for lower electronic states. rev-vdW-DF2's also tested for a magnet, and the other methods have spin only where it found one. Wavenumbers are with the slab held still, so by the reduced mass the stretch of a bond to one of its atoms is too low, by up to about half where that atom is much the lighter. Reactants and products are each at their lowest found, and apart, from runs that aren't among those timed here. Atoms count as bonded within 1.22 times the sum of their covalent radii plus 0.1 Å, and hollows of different stacking aren't told apart.", "search": "The learned potential PET-MAD began 18 scans and 40 guesses with the bonds half made, and refined the lowest, which it also tried at 24 other places. Another learned potential climbed from 32 copies of the lowest tops. DFT tried 3 of the lowest paths, and a lower one may exist. Moves between sites and conformers are taken to be faster than the step. One calculator jumped between all these structures, which is the likely cause of any warning on its trajectory's energy.", "known_errors": ["Against 15 barriers of small molecules on Ru, Rh, Ir and NiAl, derived from measurements (three are those of functionals that match molecular beams, one of them RPBE), the mean absolute error was 0.41 eV (46% of the mean size) in rev-vdW-DF2, 0.50 (55%) in r²SCAN+rVV10, 0.35 (39%) in optB88-vdW and 0.16 (18%) in RPBE. On average rev-vdW-DF2 put the 7 from the gas 0.56 eV (77%) too low, the 5 splittings on the surface 0.29 eV (31%) too low and the 3 recombinations 0.28 eV (22%) too high. In rev-vdW-DF2, 29 differences between them of over 0.2 eV (0.87 on average) were 58% off, and 86% had the right sign. So rev-vdW-DF2 missed our pass mark (0.2 eV and 25%, with differences under 50% off and 85% right in sign). RPBE met it. Trends between faces are barely tested. No measured case had a halogen, a precursor or a large ligand, or was on Mo or a silicide.", "In all 26 whole reactions that were checked against tabulated enthalpies (of metal halides, carbonyls and RuO₄), all four methods put the way from the gaseous precursor to the film too far uphill, by a mean 1.6 to 1.9 eV a molecule (47% to 57% of the mean size). Their spread doesn't show this error, and how it's shared among the steps is unknown.", "A random 162 steps were searched again on PET-MAD alone, about three times as hard and from another seed. In rev-vdW-DF2 its top was over 0.1 eV lower (about 14% of a typical barrier) in 24, and that much higher in 11. Only 10 of the lower ones were converged saddles that lead to the products, and those were at most 0.5 eV lower.", "As a test of the program alone, VASP made r²SCAN+rVV10 single points on the same structures for 1099 steps of smaller fragments without spin. Its barriers differed from our DFT code's by a mean 0.004 eV (0.6% of their mean size), and by at most 0.03."], "outcome": "The top is a saddle that was converged on DFT's forces, with a negative curvature along its mode. DFT relaxations from its two sides gave the structures before and after it. Those could stop at 0.05 eV/Å, so either may be a shelf and no true minimum.", "top_above_the_reactants_eV": {"rev-vdW-DF2": 0.38, "r²SCAN+rVV10": 0.41, "optB88-vdW": 0.49, "RPBE": 0.44, "range": "0.11 eV, 26% of their mean size (0.11 eV without RPBE)"}, "reaction_energy_eV": {"rev-vdW-DF2": -0.6, "r²SCAN+rVV10": -0.65, "optB88-vdW": -0.56, "RPBE": -0.5, "range": "0.15 eV, 26% of their mean size (0.09 eV without RPBE)", "signs": "agree"}, "rates": {"about": "By transition-state theory, at kT/h over the highest in free energy of the top and the two sides, with no tunnelling, diffusion or count of equivalent paths. Where two fragments meet, a constant is per site, and is to be multiplied by both coverages. The adsorbate's atoms vibrate harmonically on a rigid slab, with imaginary modes and those under 50 cm⁻¹ raised to that, which understates the entropy of what is loosely bound.", "°C": [200, 300, 400], "forward": {"rev-vdW-DF2_zero_point_change_to_the_top_eV": -0.14, "rev-vdW-DF2_prefactor_over_the_top_at_300_°C_per_s": "4.5e+12", "log10_rate_constant_per_s": {"rev-vdW-DF2": [10.0, 10.5, 10.9], "r²SCAN+rVV10": [9.7, 10.3, 10.7], "optB88-vdW": [8.9, 9.6, 10.1], "RPBE": [9.4, 10.1, 10.5], "range": [1.1, 0.9, 0.8], "range_without_RPBE": [1.1, 0.9, 0.8]}}, "backward": {"rev-vdW-DF2_zero_point_change_to_the_top_eV": -0.04, "rev-vdW-DF2_prefactor_over_the_top_at_300_°C_per_s": "1.5e+13", "log10_rate_constant_per_s": {"rev-vdW-DF2": [3.1, 4.9, 6.2], "r²SCAN+rVV10": [2.2, 4.1, 5.5], "optB88-vdW": [2.3, 4.3, 5.6], "RPBE": [3.5, 5.3, 6.5], "range": [1.3, 1.2, 1.0], "range_without_RPBE": [0.9, 0.8, 0.7]}}}, "in_rev-vdW-DF2": {"apart": {"Ru(dmbd)*": "Ru to 5 Ru; C to 1 Ru; C to 2 Ru", "Ru(CH3C(CH2)C(CH2)CH2)*": "Ru to 5 Ru; C to 1 Ru (×2); C to 2 Ru", "H*": "H to 2 Ru"}, "along_the_path": {"before": {"eV_against_the_top_on_the_structures_mesh": -0.29, "parting_C14–H16_Å": 1.15, "bonded": "Ru to 5 Ru; C to 2 Ru; C to 1 Ru (×2)"}, "top": {"eV_against_the_top_on_the_structures_mesh": 0.0, "parting_C14–H16_Å": 1.57, "bonded": "Ru to 5 Ru; C to 2 Ru; C to 1 Ru (×2)"}, "after": {"eV_against_the_top_on_the_structures_mesh": -0.5, "parting_C14–H16_Å": 2.52, "bonded": "Ru to 5 Ru; C to 2 Ru; C to 1 Ru (×2); H to 1 Ru"}}, "at_the_top": {"bonds_to_the_slab_Å": {"Ru1–Ru(s)": [2.54, 2.54, 2.59, 2.7, 2.72], "C2–Ru(s)": [2.31, 2.31], "C5–Ru(s)": [2.16], "C11–Ru(s)": [2.33]}, "own_bonds_Å": {"C2–C5": 1.45, "C5–C6": 1.51, "Ru1–C10": 2.14, "C5–C10": 1.49, "Ru1–C11": 2.28, "C10–C11": 1.46, "Ru1–C14": 2.24, "C10–C14": 1.46, "Ru1–H16": 1.7}, "bader_charge_e": -0.3, "bader_charges_e": {"Ru1": 0.2, "C2": -0.24, "C5": -0.08, "C6": 0.03, "C10": -0.07, "C11": -0.23, "C14": -0.1}, "work_function_eV": {"clean": 4.87, "with_it": 4.17}, "d_band_centre_of_the_bonded_atoms_when_clean_eV": -1.43, "largest_move_of_a_slab_atom_Å": 0.11, "wavenumbers_cm-1": "913i 82 104 115 128 158 164 186 210 264 308 328 354 377 401 411 449 523 646 665 668 696 870 874 922 932 964 974 998 1010 1047 1157 1208 1265 1321 1354 1369 1373 1422 1427 1430 1727 2720 2809 2901 2983 3011 3014 3026 3047 3092", "structure_Å": "Ru1 0.00 0.00 0.58; C2 2.08 -2.59 1.71; H3 1.05 -2.96 1.79; H4 2.84 -3.31 2.09; C5 2.33 -1.21 2.08; C6 3.65 -0.87 2.76; H7 3.96 0.17 2.59; H8 4.45 -1.52 2.38; H9 3.56 -1.03 3.85; C10 1.18 -0.30 2.34; C11 1.32 1.12 2.06; H12 0.65 1.83 2.55; H13 2.37 1.51 2.01; C14 -0.17 -0.74 2.68; H15 -0.76 -0.06 3.30; H16 -1.21 -0.77 1.50; H17 -0.31 -1.80 2.94; Ru(s) -0.13 1.41 -1.53; Ru(s) 0.17 -1.44 -1.51; Ru(s) -2.26 -0.29 -0.67; Ru(s) 2.12 1.57 -0.09; Ru(s) 2.35 -1.16 -0.08; Ru(s) 2.75 -3.83 -0.11"}}, "run_times": ["a search for a fragment's poses with the learned potential PET-MAD (97 atoms): 993 s on 16 vCPUs (AMD EPYC).", "a search for a step's saddles with the learned potential PET-MAD (97 atoms): 1,025 s on 16 vCPUs (Intel Xeon).", "rev-vdW-DF2 search for a saddle and its ends in our DFT code, with the learned potential PET-MAD choosing the steps (97 atoms): 2,607 s on 16 vCPUs (Intel Xeon).", "rev-vdW-DF2 relaxation of a slab in our DFT code (80 atoms): 45 s on 16 vCPUs (AMD EPYC).", "rev-vdW-DF2 single point on a slab in our DFT code, with a search for lower electronic states, 3 runs (80 to 97 atoms): 31 to 1,869 s each on 16 vCPUs (AMD EPYC, Intel Xeon).", "r²SCAN+rVV10 single point on a slab in our DFT code, with a search for lower electronic states, 2 runs (80 to 97 atoms): 170 to 539 s each on 16 vCPUs (AMD EPYC, Intel Xeon).", "optB88-vdW single point on a slab in our DFT code, with a search for lower electronic states, 2 runs (80 to 97 atoms): 45 to 88 s each on 16 vCPUs (AMD EPYC).", "RPBE single point on a slab in our DFT code, with a search for lower electronic states, 2 runs (80 to 97 atoms): 39 to 79 s each on 16 vCPUs (AMD EPYC, Intel Xeon).", "searches for saddles and their ends with a learned potential, and not DFT (97 atoms): 29 s on one shared H100.", "rev-vdW-DF2 force constants of an adsorbate by finite differences in our DFT code, 3 runs (97 atoms): 949 to 1,201 s each on 16 vCPUs (AMD EPYC, Intel Xeon)."]}